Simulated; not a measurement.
{"formula": "Cs2Cd3Br8", "space_group": "C2/m", "property": "Bader charges", "method": {"name": "r²SCAN+rVV10, with Bader's analysis of the density", "program": "our DFT code", "known_error": "In our tests on over 100 crystals, our DFT code's and VASP's mean charges of an element differed by 0.01 e in the median, and by about 0.3 e at most, in perchlorates, where our DFT code's match a calculation with all the electrons."}, "notes": ["A Bader charge is not an oxidation state: in a salt it's usually smaller, and in an alloy it also counts how the atoms share the space.", "Our own script averages the atoms' charges, and gives any maximum of the density on a bond between two like atoms of a non-metal or metalloid to those atoms.", "The remaining notes are on the crystal's structure and ground state.", "The gap of a halide in r²SCAN+rVV10 is typically 25 to 35% too narrow, by our tests."], "values": {"mean_charges_e": {"Cs": 0.86, "Cd": 1.1, "Br": -0.63}, "mean_basin_volumes_Å3": {"Cs": 39.1, "Cd": 17.2, "Br": 38.7}}, "structure": {"cell": {"a": 17.21, "b": 8.149, "c": 7.131, "beta": 106.63}, "sites": [["Cs", "4i", 0.2593, 0, 0.8289], ["Cd", "2a", 0, 0, 0], ["Cd", "4h", 0, 0.2591, 0.5], ["Br", "4i", 0.0945, 0, 0.3965], ["Br", "4i", 0.3956, 0, 0.5478], ["Br", "8j", 0.09, 0.2382, 0.8874]], "relaxed_in": "r²SCAN+rVV10", "starting_structure": "a calculated one from the Alexandria database"}, "ground_state": {"method": "r²SCAN+rVV10", "program": "our DFT code", "energy_above_hull_meV_per_atom": 57, "magnetic_order": "none"}, "notes_on_the_results": {"notes": ["The basins leave out 8% of the cell, where the density is under 0.001 electrons per bohr³."]}, "run_times": {"this_property": ["Our DFT code, r²SCAN+rVV10 single point with Bader charges (13 atoms, 84 k-points): 9 s on 16 vCPUs (AMD EPYC)."]}}